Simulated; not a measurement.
{"material": "amorphous La₀.₇Ga₀.₃O₁.₅ on GaN", "family": "amorphous insulators on GaN and silicon carbide", "design": {"channel": "GaN", "host": "La", "guest": "Ga", "share": 0.3, "nitrogen": 0}, "what": "one periodic stack of amorphous La₀.₇Ga₀.₃O₁.₅ and GaN(0001), with two interfaces", "formula": "Ga132La28H18N120O69", "method": "Quenched from the melt with the learned potential PET-MAD, and partly relaxed in r²SCAN with the channel's inner planes held. The barriers use this stack's line-up, HSE06 edges for the channel, and dielectric-dependent PBE0 edges for the vibrating glass. The channel is two mirrored halves, whose backs are capped with hydrogen and face each other across a gap.", "check_against_measurements": {"summary": "Barriers for holes were compared with 18 photoemission values from three groups, mostly of simple oxides on GaN. A change of insulator within one group's values was 0.63 eV off, against 1.03 eV for predicting no change, but among the metal oxides alone it was hardly better than predicting no change. Barriers for electrons failed the same check (1.6 eV off, no better than no change), and oxynitrides, the interface's own dipole and the other properties are unchecked.", "properties": {"barrier for holes": {"bar": "missed, with an error in a change of 0.63 eV, where 0.5 was allowed and predicting no change gives 1.03", "least_change_taken_as_resolved": "0.65 eV"}}, "failed": {"barrier for electrons": "an error in a change of 1.63 eV, against a bar of 0.50 and 1.60 for predicting no change"}}, "known_limit": "Against 12 measured cases on GaN and SiC, ten of this method's conduction edges were within about 0.8 eV, as often high as low. MgO's was about 3 eV too low, and that of an oxide of Al and Ti 1.5 eV too high. So a change in the barrier for electrons between insulators was no better than predicting none.", "caveats": ["By our own rule, a cell is partly crystallised if its cations' strongest Bragg peak is over half a perfect crystal's. Glassy ones have 0.15 to 0.4 of it, and some lie between.", "The hybrid's gaps of these glasses can miss those of real films by about 2 eV either way. Silica's is 9.9 eV against a measured 8.9 (Afanas'ev and Stesmans, 2000), and MgO's barriers on GaN are 2.3 eV for holes and 0.1 for electrons, against a measured 1.2 and 2.8 (Supardan and colleagues, 2019)."], "against_photoemission": "This very pair wasn't compared. In the check's La₂O₃ on GaN, the barrier for holes is 0.97 eV below one group's measured value. This design may miss by another amount.", "quench_ps": 13.8, "partly_crystallised": false, "strongest_bragg_peak_of_the_cations": 0.374, "barriers_ev": {"electrons": 1.596, "holes": 0.556}, "r2scan_gap_at_one_k_point_ev": 2.203, "largest_force_left_ev_angstrom": 0.05, "structure_from_learned_potential": {"lattice_angstrom": [[9.567, 5.524, 0.0], [-9.567, 5.524, 0.0], [0.0, 0.0, 47.136]], "sites_fractional": [["Ga", 0.9983, 0.497, 0.5943], ["Ga", 0.1639, 0.8275, 0.5944], ["Ga", 0.9974, 0.9954, 0.5924], ["Ga", 0.1645, 0.3296, 0.593], ["Ga", 0.3302, 0.6624, 0.5961], ["Ga", 0.3356, 0.1614, 0.5922], ["Ga", 0.4919, 0.4941, 0.5937], ["Ga", 0.6661, 0.8284, 0.5947], ["Ga", 0.5004, 0.9948, 0.5961], ["Ga", 0.6637, 0.3304, 0.5937], ["Ga", 0.83, 0.6618, 0.5969], ["Ga", 0.8327, 0.1623, 0.596], ["N", 0.1652, 0.6622, 0.5815], ["N", 0.3337, 0.9934, 0.5811], ["N", 0.1668, 0.1623, 0.5809], ["N", 0.3282, 0.4978, 0.5805], ["N", 0.4986, 0.8282, 0.5824], ["N", 0.4983, 0.33, 0.5806], ["N", 0.6637, 0.6603, 0.5818], ["N", 0.8313, 0.9975, 0.5812], ["N", 0.665, 0.162, 0.5821], ["N", 0.8318, 0.499, 0.5815], ["N", 0.9965, 0.8272, 0.5817], ["N", 0.9972, 0.3291, 0.5813], ["Ga", 0.1669, 0.6659, 0.5401], ["Ga", 0.3338, 0.9985, 0.5397], ["Ga", 0.1668, 0.1665, 0.5393], ["Ga", 0.3329, 0.5006, 0.5396], ["Ga", 0.4998, 0.8326, 0.5405], ["Ga", 0.5002, 0.3333, 0.5394], ["Ga", 0.6669, 0.666, 0.5403], ["Ga", 0.8326, 0.0001, 0.5398], ["Ga", 0.6664, 0.1656, 0.5404], ["Ga", 0.8334, 0.5007, 0.5401], ["Ga", 0.9993, 0.8318, 0.54], ["Ga", 0.9992, 0.3328, 0.5399], ["N", 0.0, 0.5, 0.5266], ["N", 0.1667, 0.8333, 0.5266], ["N", 0.0, 0.0, 0.5266], ["N", 0.1667, 0.3333, 0.5266], ["N", 0.3333, 0.6667, 0.5266], ["N", 0.3333, 0.1667, 0.5266], ["N", 0.5, 0.5, 0.5266], ["N", 0.6667, 0.8333, 0.5266], ["N", 0.5, 0.0, 0.5266], ["N", 0.6667, 0.3333, 0.5266], ["N", 0.8333, 0.6667, 0.5266], ["N", 0.8333, 0.1667, 0.5266], ["Ga", 0.0, 0.5, 0.485], ["Ga", 0.1667, 0.8333, 0.485], ["Ga", 0.0, 0.0, 0.485], ["Ga", 0.1667, 0.3333, 0.485], ["Ga", 0.3333, 0.6667, 0.485], ["Ga", 0.3333, 0.1667, 0.485], ["Ga", 0.5, 0.5, 0.485], ["Ga", 0.6667, 0.8333, 0.485], ["Ga", 0.5, 0.0, 0.485], ["Ga", 0.6667, 0.3333, 0.485], ["Ga", 0.8333, 0.6667, 0.485], ["Ga", 0.8333, 0.1667, 0.485], ["N", 0.1667, 0.6667, 0.4715], ["N", 0.3333, 1.0, 0.4715], ["N", 0.1667, 0.1667, 0.4715], ["N", 0.3333, 0.5, 0.4715], ["N", 0.5, 0.8333, 0.4715], ["N", 0.5, 0.3333, 0.4715], ["N", 0.6667, 0.6667, 0.4715], ["N", 0.8333, 1.0, 0.4715], ["N", 0.6667, 0.1667, 0.4715], ["N", 0.8333, 0.5, 0.4715], ["N", 0.0, 0.8333, 0.4715], ["N", 1.0, 0.3333, 0.4715], ["Ga", 0.1667, 0.6667, 0.4299], ["Ga", 0.3333, 1.0, 0.4299], ["Ga", 0.1667, 0.1667, 0.4299], ["Ga", 0.3333, 0.5, 0.4299], ["Ga", 0.5, 0.8333, 0.4299], ["Ga", 0.5, 0.3333, 0.4299], ["Ga", 0.6667, 0.6667, 0.4299], ["Ga", 0.8333, 1.0, 0.4299], ["Ga", 0.6667, 0.1667, 0.4299], ["Ga", 0.8333, 0.5, 0.4299], ["Ga", 0.0, 0.8333, 0.4299], ["Ga", 1.0, 0.3333, 0.4299], ["N", 0.0, 0.5, 0.4164], ["N", 0.1667, 0.8333, 0.4164], ["N", 0.0, 0.0, 0.4164], ["N", 0.1667, 0.3333, 0.4164], ["N", 0.3333, 0.6667, 0.4164], ["N", 0.3333, 0.1667, 0.4164], ["N", 0.5, 0.5, 0.4164], ["N", 0.6667, 0.8333, 0.4164], ["N", 0.5, 0.0, 0.4164], ["N", 0.6667, 0.3333, 0.4164], ["N", 0.8333, 0.6667, 0.4164], ["N", 0.8333, 0.1667, 0.4164], ["Ga", 0.0, 0.5, 0.3748], ["Ga", 0.1667, 0.8333, 0.3748], ["Ga", 0.0, 0.0, 0.3748], ["Ga", 0.1667, 0.3333, 0.3748], ["Ga", 0.3333, 0.6667, 0.3748], ["Ga", 0.3333, 0.1667, 0.3748], ["Ga", 0.5, 0.5, 0.3748], ["Ga", 0.6667, 0.8333, 0.3748], ["Ga", 0.5, 0.0, 0.3748], ["Ga", 0.6667, 0.3333, 0.3748], ["Ga", 0.8333, 0.6667, 0.3748], ["Ga", 0.8333, 0.1667, 0.3748], ["N", 0.1667, 0.6667, 0.3613], ["N", 0.3333, 1.0, 0.3613], ["N", 0.1667, 0.1667, 0.3613], ["N", 0.3333, 0.5, 0.3613], ["N", 0.5, 0.8333, 0.3613], ["N", 0.5, 0.3333, 0.3613], ["N", 0.6667, 0.6667, 0.3613], ["N", 0.8333, 1.0, 0.3613], ["N", 0.6667, 0.1667, 0.3613], ["N", 0.8333, 0.5, 0.3613], ["N", 0.0, 0.8333, 0.3613], ["N", 1.0, 0.3333, 0.3613], ["H", 0.3333, 1.0, 0.3396], ["H", 0.1667, 0.1667, 0.3396], ["H", 0.3333, 0.5, 0.3396], ["H", 0.5, 0.8333, 0.3396], ["H", 0.6667, 0.6667, 0.3396], ["H", 0.6667, 0.1667, 0.3396], ["H", 0.8333, 0.5, 0.3396], ["H", 0.0, 0.8333, 0.3396], ["H", 1.0, 0.3333, 0.3396], ["Ga", 0.9936, 0.5023, 0.998], ["Ga", 0.1699, 0.8372, 0.999], ["Ga", 0.9989, 0.9985, 0.9991], ["Ga", 0.168, 0.3389, 0.0106], ["Ga", 0.3293, 0.6638, 0.998], ["Ga", 0.3303, 0.1784, 0.9994], ["Ga", 0.5083, 0.5004, 0.9997], ["Ga", 0.6679, 0.8401, 0.9992], ["Ga", 0.5021, 0.0023, 0.0076], ["Ga", 0.6549, 0.3191, 0.9993], ["Ga", 0.8319, 0.671, 0.9991], ["Ga", 0.8453, 0.1705, 0.9976], ["N", 0.1648, 0.6666, 0.0126], ["N", 0.3363, 0.0097, 0.0129], ["N", 0.1619, 0.1671, 0.0149], ["N", 0.3398, 0.5035, 0.0137], ["N", 0.4947, 0.8305, 0.0135], ["N", 0.4982, 0.3322, 0.0146], ["N", 0.6671, 0.6734, 0.0136], ["N", 0.8356, 0.0025, 0.0134], ["N", 0.6754, 0.1646, 0.0138], ["N", 0.8234, 0.4957, 0.0121], ["N", 0.0032, 0.8349, 0.0132], ["N", 0.0002, 0.3404, 0.0141], ["Ga", 0.1661, 0.6664, 0.0542], ["Ga", 0.3319, 0.0011, 0.0555], ["Ga", 0.1657, 0.1637, 0.0564], ["Ga", 0.3375, 0.5035, 0.056], ["Ga", 0.4995, 0.8309, 0.0556], ["Ga", 0.5003, 0.3335, 0.0553], ["Ga", 0.6677, 0.668, 0.0548], ["Ga", 0.8337, 0.0002, 0.0546], ["Ga", 0.67, 0.1687, 0.0558], ["Ga", 0.8317, 0.4999, 0.0541], ["Ga", 1.0, 0.833, 0.0547], ["Ga", 0.9968, 0.3342, 0.0561], ["N", 0.0, 0.5, 0.0687], ["N", 0.1667, 0.8333, 0.0687], ["N", 0.0, 0.0, 0.0687], ["N", 0.1667, 0.3333, 0.0687], ["N", 0.3333, 0.6667, 0.0687], ["N", 0.3333, 0.1667, 0.0687], ["N", 0.5, 0.5, 0.0687], ["N", 0.6667, 0.8333, 0.0687], ["N", 0.5, 0.0, 0.0687], ["N", 0.6667, 0.3333, 0.0687], ["N", 0.8333, 0.6667, 0.0687], ["N", 0.8333, 0.1667, 0.0687], ["Ga", 0.0, 0.5, 0.1102], ["Ga", 0.1667, 0.8333, 0.1102], ["Ga", 0.0, 0.0, 0.1102], ["Ga", 0.1667, 0.3333, 0.1102], ["Ga", 0.3333, 0.6667, 0.1102], ["Ga", 0.3333, 0.1667, 0.1102], ["Ga", 0.5, 0.5, 0.1102], ["Ga", 0.6667, 0.8333, 0.1102], ["Ga", 0.5, 0.0, 0.1102], ["Ga", 0.6667, 0.3333, 0.1102], ["Ga", 0.8333, 0.6667, 0.1102], ["Ga", 0.8333, 0.1667, 0.1102], ["N", 0.1667, 0.6667, 0.1238], ["N", 0.3333, 1.0, 0.1238], ["N", 0.1667, 0.1667, 0.1238], ["N", 0.3333, 0.5, 0.1238], ["N", 0.5, 0.8333, 0.1238], ["N", 0.5, 0.3333, 0.1238], ["N", 0.6667, 0.6667, 0.1238], ["N", 0.8333, 1.0, 0.1238], ["N", 0.6667, 0.1667, 0.1238], ["N", 0.8333, 0.5, 0.1238], ["N", 0.0, 0.8333, 0.1238], ["N", 1.0, 0.3333, 0.1238], ["Ga", 0.1667, 0.6667, 0.1653], ["Ga", 0.3333, 1.0, 0.1653], ["Ga", 0.1667, 0.1667, 0.1653], ["Ga", 0.3333, 0.5, 0.1653], ["Ga", 0.5, 0.8333, 0.1653], ["Ga", 0.5, 0.3333, 0.1653], ["Ga", 0.6667, 0.6667, 0.1653], ["Ga", 0.8333, 1.0, 0.1653], ["Ga", 0.6667, 0.1667, 0.1653], ["Ga", 0.8333, 0.5, 0.1653], ["Ga", 0.0, 0.8333, 0.1653], ["Ga", 1.0, 0.3333, 0.1653], ["N", 0.0, 0.5, 0.1789], ["N", 0.1667, 0.8333, 0.1789], ["N", 0.0, 0.0, 0.1789], ["N", 0.1667, 0.3333, 0.1789], ["N", 0.3333, 0.6667, 0.1789], ["N", 0.3333, 0.1667, 0.1789], ["N", 0.5, 0.5, 0.1789], ["N", 0.6667, 0.8333, 0.1789], ["N", 0.5, 0.0, 0.1789], ["N", 0.6667, 0.3333, 0.1789], ["N", 0.8333, 0.6667, 0.1789], ["N", 0.8333, 0.1667, 0.1789], ["Ga", 0.0, 0.5, 0.2204], ["Ga", 0.1667, 0.8333, 0.2204], ["Ga", 0.0, 0.0, 0.2204], ["Ga", 0.1667, 0.3333, 0.2204], ["Ga", 0.3333, 0.6667, 0.2204], ["Ga", 0.3333, 0.1667, 0.2204], ["Ga", 0.5, 0.5, 0.2204], ["Ga", 0.6667, 0.8333, 0.2204], ["Ga", 0.5, 0.0, 0.2204], ["Ga", 0.6667, 0.3333, 0.2204], ["Ga", 0.8333, 0.6667, 0.2204], ["Ga", 0.8333, 0.1667, 0.2204], ["N", 0.1667, 0.6667, 0.234], ["N", 0.3333, 1.0, 0.234], ["N", 0.1667, 0.1667, 0.234], ["N", 0.3333, 0.5, 0.234], ["N", 0.5, 0.8333, 0.234], ["N", 0.5, 0.3333, 0.234], ["N", 0.6667, 0.6667, 0.234], ["N", 0.8333, 1.0, 0.234], ["N", 0.6667, 0.1667, 0.234], ["N", 0.8333, 0.5, 0.234], ["N", 0.0, 0.8333, 0.234], ["N", 1.0, 0.3333, 0.234], ["H", 0.3333, 1.0, 0.2556], ["H", 0.1667, 0.1667, 0.2556], ["H", 0.3333, 0.5, 0.2556], ["H", 0.5, 0.8333, 0.2556], ["H", 0.6667, 0.6667, 0.2556], ["H", 0.6667, 0.1667, 0.2556], ["H", 0.8333, 0.5, 0.2556], ["H", 0.0, 0.8333, 0.2556], ["H", 1.0, 0.3333, 0.2556], ["O", 0.3009, 0.203, 0.9615], ["La", 0.8723, 0.7285, 0.729], ["O", 0.4529, 0.4519, 0.8526], ["O", 0.8644, 0.6865, 0.8433], ["O", 0.4983, 0.2379, 0.692], ["O", 0.2825, 0.1595, 0.7357], ["O", 0.6566, 0.8668, 0.961], ["La", 0.8758, 0.2182, 0.8204], ["Ga", 0.4534, 0.4074, 0.8911], ["O", 0.6703, 0.3391, 0.6327], ["La", 0.9158, 0.5178, 0.869], ["La", 0.441, 0.904, 0.8084], ["La", 0.2623, 0.5134, 0.8573], ["O", 0.0519, 0.8711, 0.761], ["O", 0.1841, 0.9321, 0.907], ["O", 0.6711, 0.232, 0.7379], ["O", 0.6811, 0.54, 0.7101], ["O", 0.3865, 0.4689, 0.7394], ["O", 0.0483, 0.4751, 0.8349], ["O", 0.688, 0.8365, 0.6336], ["O", 0.1038, 0.008, 0.8478], ["Ga", 0.3085, 0.4819, 0.6521], ["O", 0.9923, 0.1003, 0.9044], ["La", 0.9359, 0.1534, 0.6825], ["O", 0.9756, 0.5038, 0.9595], ["O", 0.3367, 0.7207, 0.6998], ["O", 0.1695, 0.4426, 0.6815], ["La", 0.7432, 0.0421, 0.9263], ["La", 0.7088, 0.0411, 0.7542], ["O", 0.9104, 0.0853, 0.7823], ["La", 0.1299, 0.6483, 0.6689], ["O", 0.9713, 0.371, 0.7804], ["La", 0.5355, 0.826, 0.67], ["O", 0.9462, 0.6493, 0.9094], ["O", 0.8117, 0.3265, 0.6845], ["O", 0.4494, 0.566, 0.6811], ["O", 0.1865, 0.1315, 0.7903], ["La", 0.5251, 0.653, 0.935], ["La", 0.1374, 0.2851, 0.7593], ["Ga", 0.0121, 0.091, 0.8659], ["Ga", 0.2249, 0.0287, 0.7649], ["O", 0.8371, 0.1782, 0.6353], ["O", 0.1728, 0.824, 0.6334], ["O", 0.6274, 0.5504, 0.9012], ["O", 0.4823, 0.9765, 0.6358], ["O", 0.9013, 0.1939, 0.96], ["O", 0.4767, 0.7178, 0.8325], ["La", 0.9206, 0.425, 0.7342], ["La", 0.4798, 0.6151, 0.7847], ["O", 0.1747, 0.16, 0.6825], ["O", 0.8435, 0.9947, 0.8453], ["La", 0.6773, 0.7298, 0.8599], ["O", 0.5409, 0.5, 0.9619], ["O", 0.3213, 0.6451, 0.6356], ["O", 0.4989, 0.8205, 0.7633], ["La", 0.747, 0.466, 0.9373], ["La", 0.1318, 0.2434, 0.9407], ["Ga", 0.1728, 0.1526, 0.6443], ["La", 0.154, 0.669, 0.9326], ["O", 0.1701, 0.3104, 0.6325], ["O", 0.283, 0.9537, 0.6859], ["O", 0.514, 0.403, 0.7909], ["O", 0.1847, 0.654, 0.8817], ["La", 0.5388, 0.3652, 0.7423], ["O", 0.8246, 0.6746, 0.6369], ["O", 0.2158, 0.7028, 0.7922], ["La", 0.6114, 0.4766, 0.665], ["O", 0.0142, 0.017, 0.9605], ["O", 0.7788, 0.3331, 0.8985], ["O", 0.6071, 0.2514, 0.9625], ["O", 0.3206, 0.1345, 0.6322], ["O", 0.0248, 0.6585, 0.7123], ["La", 0.5856, 0.1799, 0.8714], ["O", 0.6564, 0.0333, 0.6966], ["O", 0.001, 0.002, 0.6326], ["O", 0.5365, 0.0243, 0.9088], ["Ga", 0.846, 0.8422, 0.6498], ["O", 0.2483, 0.4452, 0.8], ["La", 0.3834, 0.0768, 0.9365], ["O", 0.8404, 0.8903, 0.6864], ["Ga", 0.6364, 0.1878, 0.6998], ["O", 0.208, 0.8602, 0.9611], ["O", 0.4538, 0.4672, 0.6316], ["O", 0.4341, 0.2339, 0.8948], ["Ga", 0.3272, 0.9801, 0.648], ["O", 0.3606, 0.9854, 0.7692], ["Ga", 0.3105, 0.5356, 0.7109], ["La", 0.2585, 0.769, 0.743], ["O", 0.3223, 0.6356, 0.9594], ["O", 0.1734, 0.5188, 0.7399], ["Ga", 0.8223, 0.331, 0.6456], ["O", 0.6617, 0.08, 0.7996], ["O", 0.718, 0.8353, 0.903], ["O", 0.3818, 0.0358, 0.8415], ["O", 0.983, 0.4883, 0.6336], ["Ga", 0.1245, 0.517, 0.7985], ["La", 0.9432, 0.9199, 0.8047], ["La", 0.7466, 0.5147, 0.805], ["O", 0.7281, 0.72, 0.7912], ["Ga", 0.3018, 0.1187, 0.6991], ["O", 0.9397, 0.2079, 0.7272], ["La", 0.3176, 0.2318, 0.8293], ["La", 0.1817, 0.8629, 0.8646], ["O", 0.8347, 0.6888, 0.9605], ["La", 0.945, 0.8521, 0.9258], ["O", 0.315, 0.4385, 0.9064], ["O", 0.8079, 0.5292, 0.7588], ["O", 0.7426, 0.34, 0.8368], ["O", 0.1217, 0.2638, 0.8493]]}, "structure_after_r2scan": {"lattice_angstrom": [[9.567, 5.524, 0.0], [-9.567, 5.524, 0.0], [0.0, 0.0, 47.136]], "sites_fractional": [["Ga", 0.9993, 0.4982, 0.5946], ["Ga", 0.165, 0.8288, 0.5951], ["Ga", 0.9987, 0.9971, 0.5928], ["Ga", 0.1652, 0.331, 0.5936], ["Ga", 0.3314, 0.6634, 0.5964], ["Ga", 0.3361, 0.1625, 0.5926], ["Ga", 0.4926, 0.4948, 0.5939], ["Ga", 0.6667, 0.8292, 0.595], ["Ga", 0.5009, 0.9958, 0.5965], ["Ga", 0.6646, 0.3313, 0.594], ["Ga", 0.8311, 0.6633, 0.5971], ["Ga", 0.8333, 0.1631, 0.5964], ["N", 0.1662, 0.6638, 0.5817], ["N", 0.3342, 0.9946, 0.5813], ["N", 0.1676, 0.1637, 0.5809], ["N", 0.3288, 0.4986, 0.5806], ["N", 0.4995, 0.8294, 0.5825], ["N", 0.499, 0.3306, 0.5807], ["N", 0.6646, 0.6613, 0.5819], ["N", 0.8323, 0.9985, 0.5813], ["N", 0.6658, 0.1628, 0.5822], ["N", 0.8328, 0.5003, 0.5816], ["N", 0.9978, 0.8288, 0.5819], ["N", 0.998, 0.33, 0.5815], ["Ga", 0.167, 0.6662, 0.5404], ["Ga", 0.3338, 0.9987, 0.5401], ["Ga", 0.1669, 0.1666, 0.5396], ["Ga", 0.3328, 0.5005, 0.5398], ["Ga", 0.4997, 0.8328, 0.5408], ["Ga", 0.5004, 0.3334, 0.5396], ["Ga", 0.667, 0.6661, 0.5405], ["Ga", 0.8327, 0.0004, 0.5401], ["Ga", 0.6664, 0.1656, 0.5407], ["Ga", 0.8335, 0.5009, 0.5404], ["Ga", 0.9994, 0.8318, 0.5403], ["Ga", 0.9993, 0.3328, 0.5402], ["N", 0.0, 0.5, 0.5266], ["N", 0.1667, 0.8333, 0.5266], ["N", 0.0, 0.0, 0.5266], ["N", 0.1667, 0.3333, 0.5266], ["N", 0.3333, 0.6667, 0.5266], ["N", 0.3333, 0.1667, 0.5266], ["N", 0.5, 0.5, 0.5266], ["N", 0.6667, 0.8333, 0.5266], ["N", 0.5, 0.0, 0.5266], ["N", 0.6667, 0.3333, 0.5266], ["N", 0.8333, 0.6667, 0.5266], ["N", 0.8333, 0.1667, 0.5266], ["Ga", 0.0, 0.5, 0.485], ["Ga", 0.1667, 0.8333, 0.485], ["Ga", 0.0, 0.0, 0.485], ["Ga", 0.1667, 0.3333, 0.485], ["Ga", 0.3333, 0.6667, 0.485], ["Ga", 0.3333, 0.1667, 0.485], ["Ga", 0.5, 0.5, 0.485], ["Ga", 0.6667, 0.8333, 0.485], ["Ga", 0.5, 0.0, 0.485], ["Ga", 0.6667, 0.3333, 0.485], ["Ga", 0.8333, 0.6667, 0.485], ["Ga", 0.8333, 0.1667, 0.485], ["N", 0.1667, 0.6667, 0.4715], ["N", 0.3333, 1.0, 0.4715], ["N", 0.1667, 0.1667, 0.4715], ["N", 0.3333, 0.5, 0.4715], ["N", 0.5, 0.8333, 0.4715], ["N", 0.5, 0.3333, 0.4715], ["N", 0.6667, 0.6667, 0.4715], ["N", 0.8333, 1.0, 0.4715], ["N", 0.6667, 0.1667, 0.4715], ["N", 0.8333, 0.5, 0.4715], ["N", 0.0, 0.8333, 0.4715], ["N", 1.0, 0.3333, 0.4715], ["Ga", 0.1667, 0.6667, 0.4299], ["Ga", 0.3333, 1.0, 0.4299], ["Ga", 0.1667, 0.1667, 0.4299], ["Ga", 0.3333, 0.5, 0.4299], ["Ga", 0.5, 0.8333, 0.4299], ["Ga", 0.5, 0.3333, 0.4299], ["Ga", 0.6667, 0.6667, 0.4299], ["Ga", 0.8333, 1.0, 0.4299], ["Ga", 0.6667, 0.1667, 0.4299], ["Ga", 0.8333, 0.5, 0.4299], ["Ga", 0.0, 0.8333, 0.4299], ["Ga", 1.0, 0.3333, 0.4299], ["N", 0.0, 0.5, 0.4164], ["N", 0.1667, 0.8333, 0.4164], ["N", 0.0, 0.0, 0.4164], ["N", 0.1667, 0.3333, 0.4164], ["N", 0.3333, 0.6667, 0.4164], ["N", 0.3333, 0.1667, 0.4164], ["N", 0.5, 0.5, 0.4164], ["N", 0.6667, 0.8333, 0.4164], ["N", 0.5, 0.0, 0.4164], ["N", 0.6667, 0.3333, 0.4164], ["N", 0.8333, 0.6667, 0.4164], ["N", 0.8333, 0.1667, 0.4164], ["Ga", 0.0, 0.5, 0.3748], ["Ga", 0.1667, 0.8333, 0.3748], ["Ga", 0.0, 0.0, 0.3748], ["Ga", 0.1667, 0.3333, 0.3748], ["Ga", 0.3333, 0.6667, 0.3748], ["Ga", 0.3333, 0.1667, 0.3748], ["Ga", 0.5, 0.5, 0.3748], ["Ga", 0.6667, 0.8333, 0.3748], ["Ga", 0.5, 0.0, 0.3748], ["Ga", 0.6667, 0.3333, 0.3748], ["Ga", 0.8333, 0.6667, 0.3748], ["Ga", 0.8333, 0.1667, 0.3748], ["N", 0.1667, 0.6667, 0.3613], ["N", 0.3333, 1.0, 0.3613], ["N", 0.1667, 0.1667, 0.3613], ["N", 0.3333, 0.5, 0.3613], ["N", 0.5, 0.8333, 0.3613], ["N", 0.5, 0.3333, 0.3613], ["N", 0.6667, 0.6667, 0.3613], ["N", 0.8333, 1.0, 0.3613], ["N", 0.6667, 0.1667, 0.3613], ["N", 0.8333, 0.5, 0.3613], ["N", 0.0, 0.8333, 0.3613], ["N", 1.0, 0.3333, 0.3613], ["H", 0.3333, 1.0, 0.3396], ["H", 0.1667, 0.1667, 0.3396], ["H", 0.3333, 0.5, 0.3396], ["H", 0.5, 0.8333, 0.3396], ["H", 0.6667, 0.6667, 0.3396], ["H", 0.6667, 0.1667, 0.3396], ["H", 0.8333, 0.5, 0.3396], ["H", 0.0, 0.8333, 0.3396], ["H", 1.0, 0.3333, 0.3396], ["Ga", 0.9953, 0.5046, 0.9982], ["Ga", 0.176, 0.8412, 0.9995], ["Ga", 0.0005, 0.9995, 0.9985], ["Ga", 0.1684, 0.3396, 0.01], ["Ga", 0.3305, 0.665, 0.9978], ["Ga", 0.3321, 0.1797, 0.9996], ["Ga", 0.5095, 0.5019, 0.9996], ["Ga", 0.6687, 0.843, 0.9989], ["Ga", 0.5021, 0.0035, 0.0062], ["Ga", 0.6561, 0.3198, 0.9994], ["Ga", 0.8331, 0.6733, 0.9989], ["Ga", 0.8473, 0.1719, 0.9975], ["N", 0.1667, 0.6683, 0.013], ["N", 0.3388, 0.0135, 0.0141], ["N", 0.1626, 0.1681, 0.0149], ["N", 0.3404, 0.504, 0.0138], ["N", 0.4953, 0.8323, 0.0135], ["N", 0.5003, 0.3343, 0.0147], ["N", 0.6686, 0.6762, 0.0136], ["N", 0.8376, 0.0036, 0.0133], ["N", 0.6765, 0.1649, 0.0139], ["N", 0.824, 0.4974, 0.0122], ["N", 0.0062, 0.8365, 0.013], ["N", 0.0015, 0.3422, 0.0144], ["Ga", 0.1664, 0.6665, 0.0542], ["Ga", 0.3326, 0.0016, 0.0555], ["Ga", 0.1657, 0.164, 0.0561], ["Ga", 0.3376, 0.5035, 0.0556], ["Ga", 0.4996, 0.8316, 0.0552], ["Ga", 0.5002, 0.3336, 0.0552], ["Ga", 0.6677, 0.6685, 0.0545], ["Ga", 0.834, 0.0004, 0.0543], ["Ga", 0.6697, 0.1681, 0.0554], ["Ga", 0.8316, 0.5001, 0.0538], ["Ga", 0.0004, 0.8333, 0.0543], ["Ga", 0.997, 0.3345, 0.0558], ["N", 0.0, 0.5, 0.0687], ["N", 0.1667, 0.8333, 0.0687], ["N", 0.0, 0.0, 0.0687], ["N", 0.1667, 0.3333, 0.0687], ["N", 0.3333, 0.6667, 0.0687], ["N", 0.3333, 0.1667, 0.0687], ["N", 0.5, 0.5, 0.0687], ["N", 0.6667, 0.8333, 0.0687], ["N", 0.5, 0.0, 0.0687], ["N", 0.6667, 0.3333, 0.0687], ["N", 0.8333, 0.6667, 0.0687], ["N", 0.8333, 0.1667, 0.0687], ["Ga", 0.0, 0.5, 0.1102], ["Ga", 0.1667, 0.8333, 0.1102], ["Ga", 0.0, 0.0, 0.1102], ["Ga", 0.1667, 0.3333, 0.1102], ["Ga", 0.3333, 0.6667, 0.1102], ["Ga", 0.3333, 0.1667, 0.1102], ["Ga", 0.5, 0.5, 0.1102], ["Ga", 0.6667, 0.8333, 0.1102], ["Ga", 0.5, 0.0, 0.1102], ["Ga", 0.6667, 0.3333, 0.1102], ["Ga", 0.8333, 0.6667, 0.1102], ["Ga", 0.8333, 0.1667, 0.1102], ["N", 0.1667, 0.6667, 0.1238], ["N", 0.3333, 1.0, 0.1238], ["N", 0.1667, 0.1667, 0.1238], ["N", 0.3333, 0.5, 0.1238], ["N", 0.5, 0.8333, 0.1238], ["N", 0.5, 0.3333, 0.1238], ["N", 0.6667, 0.6667, 0.1238], ["N", 0.8333, 1.0, 0.1238], ["N", 0.6667, 0.1667, 0.1238], ["N", 0.8333, 0.5, 0.1238], ["N", 0.0, 0.8333, 0.1238], ["N", 1.0, 0.3333, 0.1238], ["Ga", 0.1667, 0.6667, 0.1653], ["Ga", 0.3333, 1.0, 0.1653], ["Ga", 0.1667, 0.1667, 0.1653], ["Ga", 0.3333, 0.5, 0.1653], ["Ga", 0.5, 0.8333, 0.1653], ["Ga", 0.5, 0.3333, 0.1653], ["Ga", 0.6667, 0.6667, 0.1653], ["Ga", 0.8333, 1.0, 0.1653], ["Ga", 0.6667, 0.1667, 0.1653], ["Ga", 0.8333, 0.5, 0.1653], ["Ga", 0.0, 0.8333, 0.1653], ["Ga", 1.0, 0.3333, 0.1653], ["N", 0.0, 0.5, 0.1789], ["N", 0.1667, 0.8333, 0.1789], ["N", 0.0, 0.0, 0.1789], ["N", 0.1667, 0.3333, 0.1789], ["N", 0.3333, 0.6667, 0.1789], ["N", 0.3333, 0.1667, 0.1789], ["N", 0.5, 0.5, 0.1789], ["N", 0.6667, 0.8333, 0.1789], ["N", 0.5, 0.0, 0.1789], ["N", 0.6667, 0.3333, 0.1789], ["N", 0.8333, 0.6667, 0.1789], ["N", 0.8333, 0.1667, 0.1789], ["Ga", 0.0, 0.5, 0.2204], ["Ga", 0.1667, 0.8333, 0.2204], ["Ga", 0.0, 0.0, 0.2204], ["Ga", 0.1667, 0.3333, 0.2204], ["Ga", 0.3333, 0.6667, 0.2204], ["Ga", 0.3333, 0.1667, 0.2204], ["Ga", 0.5, 0.5, 0.2204], ["Ga", 0.6667, 0.8333, 0.2204], ["Ga", 0.5, 0.0, 0.2204], ["Ga", 0.6667, 0.3333, 0.2204], ["Ga", 0.8333, 0.6667, 0.2204], ["Ga", 0.8333, 0.1667, 0.2204], ["N", 0.1667, 0.6667, 0.234], ["N", 0.3333, 1.0, 0.234], ["N", 0.1667, 0.1667, 0.234], ["N", 0.3333, 0.5, 0.234], ["N", 0.5, 0.8333, 0.234], ["N", 0.5, 0.3333, 0.234], ["N", 0.6667, 0.6667, 0.234], ["N", 0.8333, 1.0, 0.234], ["N", 0.6667, 0.1667, 0.234], ["N", 0.8333, 0.5, 0.234], ["N", 0.0, 0.8333, 0.234], ["N", 1.0, 0.3333, 0.234], ["H", 0.3333, 1.0, 0.2556], ["H", 0.1667, 0.1667, 0.2556], ["H", 0.3333, 0.5, 0.2556], ["H", 0.5, 0.8333, 0.2556], ["H", 0.6667, 0.6667, 0.2556], ["H", 0.6667, 0.1667, 0.2556], ["H", 0.8333, 0.5, 0.2556], ["H", 0.0, 0.8333, 0.2556], ["H", 1.0, 0.3333, 0.2556], ["O", 0.3049, 0.2072, 0.9622], ["La", 0.8896, 0.746, 0.7255], ["O", 0.4665, 0.4691, 0.8525], ["O", 0.8879, 0.699, 0.8454], ["O", 0.5068, 0.25, 0.6923], ["O", 0.2932, 0.1749, 0.7359], ["O", 0.6542, 0.8759, 0.9613], ["La", 0.8831, 0.2307, 0.821], ["Ga", 0.4639, 0.4197, 0.8907], ["O", 0.6723, 0.3409, 0.6329], ["La", 0.9227, 0.5247, 0.8702], ["La", 0.4434, 0.9153, 0.8087], ["La", 0.27, 0.5275, 0.8583], ["O", 0.052, 0.8884, 0.7602], ["O", 0.1824, 0.9326, 0.9083], ["O", 0.6783, 0.2471, 0.7383], ["O", 0.6943, 0.5539, 0.7087], ["O", 0.3946, 0.4816, 0.7404], ["O", 0.0564, 0.4859, 0.8352], ["O", 0.6891, 0.8382, 0.6337], ["O", 0.1079, 0.0185, 0.8482], ["Ga", 0.3143, 0.4856, 0.6526], ["O", 0.9955, 0.1053, 0.9046], ["La", 0.941, 0.1629, 0.6833], ["O", 0.9785, 0.511, 0.9601], ["O", 0.3457, 0.7269, 0.6995], ["O", 0.1753, 0.4459, 0.6819], ["La", 0.7456, 0.0515, 0.9257], ["La", 0.7139, 0.0561, 0.7555], ["O", 0.9167, 0.098, 0.7833], ["La", 0.1365, 0.6475, 0.6688], ["O", 0.9745, 0.3844, 0.7805], ["La", 0.5424, 0.8367, 0.6705], ["O", 0.9484, 0.6523, 0.911], ["O", 0.8194, 0.3337, 0.6847], ["O", 0.4547, 0.5689, 0.6814], ["O", 0.1943, 0.1418, 0.7907], ["La", 0.5289, 0.6585, 0.9348], ["La", 0.1442, 0.295, 0.7595], ["Ga", 0.0192, 0.1036, 0.8661], ["Ga", 0.2298, 0.0402, 0.7644], ["O", 0.8374, 0.1796, 0.6357], ["O", 0.1758, 0.827, 0.6341], ["O", 0.6381, 0.5588, 0.902], ["O", 0.4835, 0.979, 0.636], ["O", 0.9094, 0.1981, 0.9606], ["O", 0.4721, 0.7289, 0.8341], ["La", 0.9267, 0.4385, 0.7348], ["La", 0.4823, 0.6234, 0.7871], ["O", 0.1765, 0.1622, 0.683], ["O", 0.8513, 0.0127, 0.8458], ["La", 0.6805, 0.7405, 0.8576], ["O", 0.5427, 0.5034, 0.9621], ["O", 0.3246, 0.6473, 0.6357], ["O", 0.5102, 0.8328, 0.7641], ["La", 0.7494, 0.4683, 0.9373], ["La", 0.1372, 0.245, 0.9401], ["Ga", 0.1744, 0.1557, 0.6449], ["La", 0.1589, 0.6794, 0.9331], ["O", 0.1721, 0.3134, 0.6329], ["O", 0.2929, 0.9652, 0.6868], ["O", 0.5255, 0.4181, 0.7911], ["O", 0.189, 0.6611, 0.8833], ["La", 0.55, 0.3835, 0.7426], ["O", 0.8266, 0.679, 0.637], ["O", 0.2233, 0.7113, 0.7917], ["La", 0.6165, 0.4828, 0.6649], ["O", 0.0186, 0.0149, 0.9602], ["O", 0.7825, 0.3334, 0.8994], ["O", 0.609, 0.2505, 0.963], ["O", 0.3214, 0.1366, 0.6324], ["O", 0.0395, 0.6697, 0.7117], ["La", 0.5908, 0.1876, 0.8707], ["O", 0.6586, 0.0412, 0.6976], ["O", 0.0035, 0.0051, 0.6328], ["O", 0.5392, 0.0314, 0.9082], ["Ga", 0.8485, 0.8475, 0.6498], ["O", 0.2508, 0.451, 0.8005], ["La", 0.3876, 0.0825, 0.9355], ["O", 0.8439, 0.8953, 0.6865], ["Ga", 0.6432, 0.1986, 0.7004], ["O", 0.2419, 0.8718, 0.9632], ["O", 0.4554, 0.4682, 0.6316], ["O", 0.4401, 0.244, 0.8941], ["Ga", 0.3294, 0.9842, 0.6487], ["O", 0.3624, 0.9923, 0.7686], ["Ga", 0.3177, 0.5421, 0.7114], ["La", 0.2706, 0.7795, 0.7428], ["O", 0.3234, 0.6337, 0.9597], ["O", 0.1795, 0.5272, 0.7399], ["Ga", 0.8243, 0.3336, 0.6458], ["O", 0.6653, 0.0939, 0.8008], ["O", 0.7164, 0.8441, 0.9028], ["O", 0.3833, 0.0467, 0.8412], ["O", 0.9851, 0.4902, 0.6336], ["Ga", 0.1303, 0.5265, 0.7988], ["La", 0.9516, 0.9336, 0.8055], ["La", 0.7569, 0.5283, 0.8062], ["O", 0.7203, 0.7303, 0.8037], ["Ga", 0.3115, 0.1309, 0.6995], ["O", 0.9454, 0.2174, 0.7276], ["La", 0.3245, 0.2438, 0.8298], ["La", 0.182, 0.8704, 0.8648], ["O", 0.8343, 0.6946, 0.9607], ["La", 0.9356, 0.8517, 0.9243], ["O", 0.3264, 0.4514, 0.9065], ["O", 0.8143, 0.5519, 0.7589], ["O", 0.7497, 0.3542, 0.8379], ["O", 0.1343, 0.2773, 0.851]]}, "definitions": "The barrier for holes is the channel's valence edge less the insulator's, and that for electrons is the insulator's conduction edge less the channel's. By our own rule, the glass's valence edge passes over one filled level for every 20 anions, which in oxides usually puts it 0.2 to 0.7 eV under the highest, and with nitrogen can put it further. Its conduction edge passes over up to as many empty levels that are spread over fewer than ten atoms.", "run_times": ["r²SCAN and HSE06 on the channel's crystal (4 atoms): 11 s on 16 vCPUs (Intel Xeon).", "melt, quench and vibrations of the glass with PET-MAD, 6 runs (100 atoms): 1,603 to 2,159 s each on 4 vCPUs (AMD EPYC).", "r²SCAN relaxation of the glass in the DFT code, 6 runs (100 atoms): 119 to 457 s each on 16 vCPUs (AMD EPYC, Intel Xeon).", "levels of the glass in the DFT code, once with HSE06 and twice with dielectric-dependent PBE0, 6 runs (100 atoms): 349 to 1,596 s each on 16 vCPUs (AMD EPYC, Intel Xeon).", "melt and quench of the insulator on the channel with PET-MAD, 10 runs (277 atoms): 1,409 to 2,857 s each on 16 vCPUs (AMD EPYC).", "r²SCAN relaxation of the stack in the DFT code, 10 runs (367 atoms): 384 to 1,024 s each on 16 vCPUs (AMD EPYC, Intel Xeon)."]}